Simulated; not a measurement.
{"material": "MgAg on InAlAs₂(110)", "family": "metallic compounds on III–V and II–VI semiconductors", "design": {"semiconductor": "InAlAs2", "face": "(110)", "contact": "MgAg"}, "name": "MgAg on InAlAs₂(110)", "semiconductor": "InAlAs2", "semiconductor_face": "(110)", "contact": "MgAg", "contact_structure": "relaxed from COD 1509456", "contact_space_group": "Pm-3m", "spin": "none, so any magnetic order is left out", "terminating_element": null, "segregated_element": null, "method": "Periodic cells of alternating semiconductor and contact, each with two interfaces and its own orientation of the contact, which takes the strain. The learned potential PET-MAD chose each cell's endings and arrangement. Our DFT code then relaxed all but the semiconductor's middle in r²SCAN (PAW, 480 eV). A barrier joins r²SCAN's Fermi level to the bulk's HSE06 band edges through the electrostatic potential in that middle, with spin–orbit coupling in the valence edge. It and the interface energy are means of the cell's two interfaces. The interface energy is against the bulk semiconductor and the strained contact, whose strain energy is the learned potential's, at the chemical potentials given, and against the pure element for any added atoms. A relaxation has settled once its forces are under 0.12 eV/Å and the next step promises under 0.03 eV, or once they are under 0.35 eV/Å and two steps have gained under 0.03 eV.", "check_against_measurements": {"summary": "This method failed its comparison with measurements on such contacts. Against 47 published barriers of cleanly laid contacts on III–V crystals, nearly all pure metals and two on an antimony-covered face, it was 0.30 eV off (root mean square), and 0.19 eV too low on average. The difference between two contacts on one crystal was 0.22 eV off, which is worse than the 0.17 eV of predicting none, though the difference between two semiconductors under one metal did beat that. These compounds, the ordered alloys and interface energies are unchecked. So these values are this method's, and aren't known to be a real contact's.", "properties": {}}, "notes": ["arsenic's chemical potential is against its layers as r²SCAN relaxed them, which lie much further apart than in grey arsenic", "every interface is clean and at 0 K; the search lets the outer 3 to 4 Å of each crystal mix, which for a reactive metal can take up most or all of the contact, as that may be only 11 Å thick", "the search is short and can miss the lowest arrangement, and the barriers have no image lowering or band bending", "the k-mesh is shifted to leave out the zone's centre, so states at a band's very edge aren't sampled; a negative barrier means that the Fermi level lies in the band, and its size is rough", "VASP supplied the band edges' small steps from the k-mesh to the true extrema, and the spin–orbit shift", "InAlAs₂ is an ordered crystal, which stands for the alloy with equal parts"], "caution": "Some of these results are doubtful; see the notes after them.", "electron_barrier_eV": 0.63, "hole_barrier_eV": 0.73, "hse06_band_gap_eV": 1.36, "interface_energy_J_per_m2": 0.22, "values_are": "means over the cells", "cells_without_a_result": 0, "barrier_standard_error_eV": 0.07, "barrier_standard_error_is": "from the 0.14 eV by which such a contact's cells usually scatter", "chemical_potentials_against_the_elements_eV": {"In": -0.66, "Al": -0.66, "As": -0.33, "Mg": -0.21, "Ag": -0.21}, "cells": [{"contact_face": "(111)", "contact_strains_percent": [2.7, 1.1], "area_angstrom2": 98.1, "formula": "Ag30Al24As52In22Mg35", "electron_barrier_eV": 0.7, "hole_barrier_eV": 0.66, "interface_energy_J_per_m2": 0.18, "k_mesh": [4, 2, 1], "largest_force_eV_per_angstrom": 0.034, "relaxation_settled": true, "thickest_mixed_layer_angstrom": 0.0, "contact_atoms": 65, "contact_atoms_over_3.6_angstrom_from_the_semiconductors": 39, "structure_from_the_learned_potential": {"lattice_angstrom": [[-8.311, 0.0, 0.0], [-4.156, -11.803, 0.0], [4.11, 1.243, 38.047]], "species": ["Ag", "Ag", "Ag", "Ag", "Ag", "Mg", "Mg", "Mg", "Mg", "Mg", "Ag", "Ag", "Ag", "Ag", "Ag", "Mg", "Mg", "Mg", "As", "Mg", "Mg", "As", "As", "As", "In", "As", "As", "As", "Al", "Al", "Al", "Al", "As", "As", "As", "In", "As", "As", "In", "In", "In", "Al", "Al", "Al", "Al", "As", "As", "As", "As", "As", "As", "As", "As", "In", "In", "In", "In", "Al", "As", "Al", "As", "Al", "As", "Al", "As", "As", "As", "As", "As", "In", "In", "In", "In", "Al", "As", "Al", "As", "Al", "As", "Al", "As", "As", "As", "As", "As", "In", "In", "In", "In", "Al", "As", "Al", "As", "Al", "As", "Al", "As", "As", "As", "As", "As", "In", "In", "In", "In", "Al", "Al", "Al", "As", "Al", "As", "As", "As", "As", "As", "In", "As", "Mg", "As", "Mg", "Mg", "Mg", "Mg", "Ag", "Ag", "Ag", "Ag", "Ag", "Mg", "Mg", "Mg", "Mg", "Mg", "Ag", "Ag", "Ag", "Ag", "Ag", "Mg", "Mg", "Mg", "Mg", "Mg", "Ag", "Ag", "Ag", "Ag", "Ag", "Mg", "Mg", "Mg", "Mg", "Mg", "Ag", "Ag", "Ag", "Ag", "Ag", "Mg", "Mg", "Mg", "Mg", "Mg"], "cartesian_positions_angstrom": [[-6.317, -7.829, -17.323], [-2.114, -0.71, -17.242], [-10.278, -5.465, -17.207], [-6.244, -3.245, -16.731], [-10.536, -10.16, -16.929], [-7.667, -10.139, -16.476], [-3.623, -7.731, -16.245], [-7.451, -5.669, -15.787], [-3.414, -2.984, -16.081], [-7.709, -0.758, -16.136], [-9.117, -7.865, -15.912], [-4.894, -0.538, -15.548], [-4.975, -10.127, -15.783], [-8.942, -3.302, -15.543], [-4.738, -5.283, -15.217], [-10.3, -5.652, -14.273], [-2.213, 0.008, -14.12], [-6.291, -3.051, -13.796], [-4.036, -7.192, -13.5], [-10.314, -8.949, -13.634], [-6.161, -8.65, -13.687], [-8.26, -1.277, -13.456], [-4.252, -1.458, -13.226], [-8.249, -7.153, -13.499], [-2.057, -2.912, -13.196], [-6.228, -10.39, -11.618], [-6.235, -4.49, -11.596], [-10.379, -10.414, -11.536], [-4.227, -5.904, -11.387], [-8.293, 0.063, -11.37], [-4.159, 0.067, -11.3], [-8.231, -5.902, -11.36], [-2.067, -4.652, -11.283], [-4.17, -7.265, -9.339], [-8.284, -1.33, -9.337], [-6.224, -2.968, -9.443], [-4.159, -1.336, -9.286], [-8.297, -7.275, -9.329], [-10.394, -8.854, -9.417], [-6.233, -8.88, -9.404], [-2.064, -2.901, -9.274], [-4.173, -5.904, -7.268], [-8.297, 0.011, -7.259], [-8.292, -5.905, -7.267], [-4.164, 0.021, -7.24], [-6.233, -4.533, -7.307], [-6.229, -10.458, -7.294], [-10.388, -10.429, -7.295], [-2.074, -4.578, -7.258], [-8.311, -7.249, -5.194], [-4.156, -7.249, -5.194], [-4.156, -1.348, -5.194], [-8.311, -1.348, -5.194], [-10.389, -8.852, -5.194], [-6.233, -8.852, -5.194], [-6.233, -2.951, -5.194], [-2.078, -2.951, -5.194], [-8.311, -5.901, -3.117], [-10.389, -10.455, -3.117], [-4.156, -5.901, -3.117], [-6.233, -10.455, -3.117], [-4.156, 0.0, -3.117], [-6.233, -4.554, -3.117], [0.0, 0.0, -3.117], [-2.078, -4.554, -3.117], [-8.311, -7.249, -1.039], [-4.156, -7.249, -1.039], [-4.156, -1.348, -1.039], [-8.311, -1.348, -1.039], [-10.389, -8.852, -1.039], [-6.233, -8.852, -1.039], [-6.233, -2.951, -1.039], [-2.078, -2.951, -1.039], [-8.311, -5.901, 1.039], [-10.389, -10.455, 1.039], [-4.156, -5.901, 1.039], [-6.233, -10.455, 1.039], [-4.156, 0.0, 1.039], [-6.233, -4.554, 1.039], [0.0, 0.0, 1.039], [-2.078, -4.554, 1.039], [-8.311, -7.249, 3.117], [-4.156, -7.249, 3.117], [-4.156, -1.348, 3.117], [-8.311, -1.348, 3.117], [-10.389, -8.852, 3.117], [-6.233, -8.852, 3.117], [-6.233, -2.951, 3.117], [-2.078, -2.951, 3.117], [-8.311, -5.901, 5.194], [-10.389, -10.455, 5.194], [-4.156, -5.901, 5.194], [-6.233, -10.455, 5.194], [-4.156, 0.0, 5.194], [-6.233, -4.554, 5.194], [0.0, 0.0, 5.194], [-2.078, -4.554, 5.194], [-8.316, -1.382, 7.25], [-8.296, -7.252, 7.237], [-4.184, -7.245, 7.253], [-4.143, -1.372, 7.26], [-10.4, -8.802, 7.224], [-2.077, -2.982, 7.314], [-6.227, -2.971, 7.313], [-6.238, -8.902, 7.341], [-8.389, -0.025, 9.294], [-8.305, -5.829, 9.238], [-4.178, -5.834, 9.266], [-10.394, -10.573, 9.21], [-4.083, -0.018, 9.314], [-6.241, -4.505, 9.453], [-2.087, -4.486, 9.542], [-6.23, -10.412, 9.503], [-8.389, -1.258, 11.441], [-8.207, -7.345, 11.168], [-10.376, -8.821, 11.11], [-4.216, -7.236, 11.3], [-2.17, -2.741, 11.614], [-4.268, -1.246, 11.467], [-6.278, -3.042, 11.555], [-6.2, -8.998, 11.71], [-10.307, -5.885, 12.055], [-10.5, -11.547, 12.205], [-7.726, -11.166, 13.242], [-3.568, -9.192, 13.408], [-7.704, -6.369, 13.49], [-3.367, -4.183, 13.747], [-7.509, -1.973, 13.802], [-4.841, -6.612, 13.85], [-9.097, -8.861, 14.028], [-5.003, -11.552, 13.889], [-4.71, -1.797, 14.22], [-9.026, -4.175, 14.49], [-6.12, -4.262, 14.838], [-6.259, -9.062, 14.688], [-10.491, -11.335, 15.116], [-10.47, -6.588, 15.106], [-2.058, -1.868, 15.394], [-3.498, -4.157, 16.431], [-7.617, -1.892, 16.396], [-7.658, -11.23, 16.023], [-3.604, -8.966, 16.054], [-7.667, -6.563, 16.144], [-4.792, -1.737, 17.074], [-4.955, -11.314, 16.99], [-9.149, -8.941, 16.86], [-4.9, -6.559, 16.714], [-9.07, -4.201, 17.309], [-10.492, -6.583, 17.923], [-6.228, -4.191, 17.968], [-2.095, -1.852, 18.248], [-10.471, -11.298, 17.966], [-6.333, -8.914, 17.852], [-3.457, -4.223, 19.29], [-7.616, -1.847, 19.145], [-7.708, -11.234, 18.846], [-3.523, -8.983, 18.784], [-7.771, -6.472, 18.928], [-9.044, -8.907, 19.627], [-4.971, -6.639, 19.514], [-9.011, -4.162, 20.074], [-4.835, -1.79, 19.841], [-4.997, -11.264, 19.832]]}, "structure_relaxed_in_r2scan": {"lattice_angstrom": [[-8.311, 0.0, 0.0], [-4.156, -11.803, 0.0], [4.115, 1.259, 38.115]], "species": ["Ag", "Ag", "Ag", "Ag", "Ag", "Mg", "Mg", "Mg", "Mg", "Mg", "Ag", "Ag", "Ag", "Ag", "Ag", "Mg", "Mg", "Mg", "As", "Mg", "Mg", "As", "As", "As", "In", "As", "As", "As", "Al", "Al", "Al", "Al", "As", "As", "As", "In", "As", "As", "In", "In", "In", "Al", "Al", "Al", "Al", "As", "As", "As", "As", "As", "As", "As", "As", "In", "In", "In", "In", "Al", "As", "Al", "As", "Al", "As", "Al", "As", "As", "As", "As", "As", "In", "In", "In", "In", "Al", "As", "Al", "As", "Al", "As", "Al", "As", "As", "As", "As", "As", "In", "In", "In", "In", "Al", "As", "Al", "As", "Al", "As", "Al", "As", "As", "As", "As", "As", "In", "In", "In", "In", "Al", "Al", "Al", "As", "Al", "As", "As", "As", "As", "As", "In", "As", "Mg", "As", "Mg", "Mg", "Mg", "Mg", "Ag", "Ag", "Ag", "Ag", "Ag", "Mg", "Mg", "Mg", "Mg", "Mg", "Ag", "Ag", "Ag", "Ag", "Ag", "Mg", "Mg", "Mg", "Mg", "Mg", "Ag", "Ag", "Ag", "Ag", "Ag", "Mg", "Mg", "Mg", "Mg", "Mg", "Ag", "Ag", "Ag", "Ag", "Ag", "Mg", "Mg", "Mg", "Mg", "Mg"], "cartesian_positions_angstrom": [[-6.313, -7.814, -17.316], [-2.095, -0.729, -17.271], [-10.27, -5.485, -17.208], [-6.279, -3.272, -16.76], [-10.534, -10.184, -16.96], [-7.666, -10.151, -16.509], [-3.614, -7.757, -16.26], [-7.445, -5.684, -15.746], [-3.453, -2.956, -16.125], [-7.716, -0.765, -16.157], [-9.118, -7.894, -15.925], [-4.914, -0.504, -15.554], [-4.981, -10.139, -15.813], [-8.978, -3.339, -15.57], [-4.736, -5.277, -15.273], [-10.299, -5.685, -14.28], [-2.201, -0.028, -14.166], [-6.276, -3.064, -13.796], [-4.059, -7.155, -13.491], [-10.326, -8.9, -13.587], [-6.171, -8.635, -13.685], [-8.253, -1.286, -13.467], [-4.246, -1.465, -13.236], [-8.245, -7.139, -13.484], [-2.056, -2.928, -13.203], [-6.224, -10.392, -11.617], [-6.234, -4.485, -11.574], [-10.38, -10.426, -11.53], [-4.223, -5.892, -11.375], [-8.297, 0.047, -11.374], [-4.152, 0.06, -11.313], [-8.234, -5.89, -11.354], [-2.068, -4.628, -11.253], [-4.168, -7.266, -9.333], [-8.288, -1.329, -9.325], [-6.225, -2.961, -9.443], [-4.162, -1.331, -9.286], [-8.303, -7.276, -9.325], [-10.395, -8.858, -9.427], [-6.233, -8.875, -9.414], [-2.068, -2.886, -9.265], [-4.171, -5.902, -7.269], [-8.296, 0.016, -7.258], [-8.292, -5.902, -7.267], [-4.164, 0.024, -7.242], [-6.231, -4.525, -7.306], [-6.228, -10.447, -7.299], [-10.388, -10.42, -7.296], [-2.075, -4.567, -7.258], [-8.311, -7.249, -5.194], [-4.156, -7.249, -5.194], [-4.156, -1.348, -5.194], [-8.311, -1.348, -5.194], [-10.389, -8.852, -5.194], [-6.233, -8.852, -5.194], [-6.233, -2.951, -5.194], [-2.078, -2.951, -5.194], [-8.311, -5.901, -3.117], [-10.389, -10.455, -3.117], [-4.156, -5.901, -3.117], [-6.233, -10.455, -3.117], [-4.156, 0.0, -3.117], [-6.233, -4.554, -3.117], [0.0, 0.0, -3.117], [-2.078, -4.554, -3.117], [-8.311, -7.249, -1.039], [-4.156, -7.249, -1.039], [-4.156, -1.348, -1.039], [-8.311, -1.348, -1.039], [-10.389, -8.852, -1.039], [-6.233, -8.852, -1.039], [-6.233, -2.951, -1.039], [-2.078, -2.951, -1.039], [-8.311, -5.901, 1.039], [-10.389, -10.455, 1.039], [-4.156, -5.901, 1.039], [-6.233, -10.455, 1.039], [-4.156, 0.0, 1.039], [-6.233, -4.554, 1.039], [0.0, 0.0, 1.039], [-2.078, -4.554, 1.039], [-8.311, -7.249, 3.117], [-4.156, -7.249, 3.117], [-4.156, -1.348, 3.117], [-8.311, -1.348, 3.117], [-10.389, -8.852, 3.117], [-6.233, -8.852, 3.117], [-6.233, -2.951, 3.117], [-2.078, -2.951, 3.117], [-8.311, -5.901, 5.194], [-10.389, -10.455, 5.194], [-4.156, -5.901, 5.194], [-6.233, -10.455, 5.194], [-4.156, 0.0, 5.194], [-6.233, -4.554, 5.194], [0.0, 0.0, 5.194], [-2.078, -4.554, 5.194], [-8.316, -1.387, 7.245], [-8.3, -7.25, 7.231], [-4.191, -7.247, 7.248], [-4.149, -1.382, 7.249], [-10.402, -8.79, 7.211], [-2.079, -2.983, 7.312], [-6.231, -2.981, 7.316], [-6.245, -8.898, 7.338], [-8.391, -0.01, 9.283], [-8.312, -5.839, 9.245], [-4.182, -5.85, 9.276], [-10.398, -10.555, 9.172], [-4.092, -0.01, 9.296], [-6.246, -4.516, 9.445], [-2.092, -4.492, 9.531], [-6.238, -10.408, 9.479], [-8.414, -1.191, 11.446], [-8.218, -7.357, 11.168], [-10.378, -8.84, 11.111], [-4.218, -7.243, 11.324], [-2.158, -2.72, 11.588], [-4.263, -1.233, 11.443], [-6.298, -2.976, 11.494], [-6.216, -8.996, 11.699], [-10.312, -5.902, 12.073], [-10.492, -11.562, 12.214], [-7.687, -11.167, 13.238], [-3.545, -9.199, 13.429], [-7.678, -6.322, 13.476], [-3.36, -4.166, 13.756], [-7.496, -2.002, 13.797], [-4.839, -6.592, 13.863], [-9.065, -8.858, 14.005], [-4.986, -11.562, 13.911], [-4.716, -1.813, 14.206], [-9.031, -4.167, 14.502], [-6.123, -4.272, 14.885], [-6.251, -9.065, 14.699], [-10.497, -11.332, 15.116], [-10.471, -6.614, 15.11], [-2.083, -1.852, 15.415], [-3.501, -4.152, 16.462], [-7.638, -1.904, 16.396], [-7.66, -11.222, 16.032], [-3.628, -8.968, 16.079], [-7.668, -6.577, 16.135], [-4.803, -1.762, 17.077], [-4.965, -11.343, 17.014], [-9.15, -8.942, 16.849], [-4.905, -6.543, 16.74], [-9.068, -4.226, 17.305], [-10.497, -6.601, 17.961], [-6.227, -4.184, 17.996], [-2.084, -1.875, 18.283], [-10.468, -11.296, 17.98], [-6.333, -8.928, 17.879], [-3.471, -4.234, 19.374], [-7.592, -1.844, 19.157], [-7.687, -11.257, 18.867], [-3.502, -8.998, 18.823], [-7.776, -6.511, 18.923], [-9.026, -8.935, 19.644], [-4.979, -6.664, 19.56], [-8.987, -4.166, 20.083], [-4.827, -1.787, 19.871], [-4.982, -11.267, 19.878]]}}, {"contact_face": "(110)", "contact_strains_percent": [3.2, 2.7], "area_angstrom2": 49.0, "formula": "Ag18Al12As27In12Mg21", "electron_barrier_eV": 0.49, "hole_barrier_eV": 0.87, "interface_energy_J_per_m2": 0.18, "rough_electron_barriers_at_the_semiconductors_upper_and_lower_faces_from_the_field_in_its_middle_eV": [0.38, 0.6], "k_mesh": [4, 4, 1], "largest_force_eV_per_angstrom": 0.063, "relaxation_settled": true, "thickest_mixed_layer_angstrom": 2.7, "contact_atoms": 39, "contact_atoms_over_3.6_angstrom_from_the_semiconductors": 19, "structure_from_the_learned_potential": {"lattice_angstrom": [[0.0, 5.901, 0.0], [-8.311, 0.0, 0.0], [-3.475, -0.083, 41.568]], "species": ["Ag", "Mg", "Mg", "Mg", "Ag", "Ag", "Ag", "Ag", "In", "Mg", "Ag", "Mg", "Mg", "As", "Mg", "As", "Mg", "As", "Al", "Al", "As", "As", "As", "In", "In", "Al", "Al", "As", "As", "As", "As", "In", "In", "Al", "As", "Al", "As", "As", "As", "In", "In", "Al", "As", "Al", "As", "As", "As", "In", "In", "Al", "As", "Al", "As", "As", "As", "In", "In", "Al", "Al", "As", "As", "As", "Mg", "As", "In", "Mg", "Mg", "As", "Ag", "Ag", "Mg", "Ag", "Mg", "Mg", "Ag", "Mg", "Ag", "Ag", "Mg", "Ag", "Mg", "Ag", "Mg", "Ag", "Mg", "Ag", "Mg", "Ag", "Mg", "Ag"], "cartesian_positions_angstrom": [[-1.428, 2.833, -18.519], [-4.264, 3.489, -18.402], [-7.14, 1.538, -18.369], [-1.472, 5.714, -18.298], [-4.417, 0.484, -18.13], [-6.986, 4.49, -18.097], [-2.924, 4.589, -16.223], [-2.582, 1.714, -16.192], [-5.498, 2.29, -16.076], [-0.178, 3.339, -15.993], [0.004, 0.411, -15.927], [-5.685, 5.306, -15.563], [-2.11, 0.207, -13.952], [-8.236, 4.662, -13.601], [-2.138, 3.095, -13.54], [-4.216, 4.629, -13.45], [-6.241, 2.963, -13.368], [-2.057, 1.387, -11.528], [-8.273, 5.91, -11.4], [-4.176, 5.947, -11.371], [-6.238, 1.365, -11.426], [-8.3, 4.551, -9.346], [-4.157, 4.553, -9.334], [-2.072, 2.976, -9.363], [-6.231, 2.94, -9.342], [0.002, 5.903, -7.265], [-4.153, 5.899, -7.261], [-2.075, 1.348, -7.297], [-6.23, 1.342, -7.265], [-4.156, 4.554, -5.194], [0.0, 4.554, -5.194], [-6.233, 2.951, -5.194], [-2.078, 2.951, -5.194], [-4.156, 0.0, -3.117], [-6.233, 1.348, -3.117], [0.0, 0.0, -3.117], [-2.078, 1.348, -3.117], [-4.156, 4.554, -1.039], [0.0, 4.554, -1.039], [-6.233, 2.951, -1.039], [-2.078, 2.951, -1.039], [-4.156, 0.0, 1.039], [-6.233, 1.348, 1.039], [0.0, 0.0, 1.039], [-2.078, 1.348, 1.039], [-4.156, 4.554, 3.117], [0.0, 4.554, 3.117], [-6.233, 2.951, 3.117], [-2.078, 2.951, 3.117], [-4.156, 0.0, 5.194], [-6.233, 1.348, 5.194], [0.0, 0.0, 5.194], [-2.078, 1.348, 5.194], [-8.311, 4.538, 7.238], [-4.161, 4.554, 7.294], [-2.088, 2.969, 7.253], [-6.232, 2.946, 7.275], [-0.048, 5.89, 9.276], [-4.114, 5.91, 9.356], [-2.083, 1.388, 9.343], [-6.232, 1.336, 9.438], [-0.04, 4.397, 11.266], [-6.061, 3.118, 11.36], [-4.044, 4.731, 11.56], [-2.139, 2.608, 11.716], [-6.49, 6.13, 11.883], [-1.825, 5.597, 12.826], [-5.663, 2.001, 13.723], [-7.813, 4.234, 14.134], [-8.22, 1.31, 14.081], [-4.785, 5.337, 14.196], [-2.64, 1.904, 14.356], [-0.977, 5.663, 16.163], [-6.423, 1.686, 16.284], [-0.829, 2.796, 16.419], [-3.654, 3.54, 16.496], [-6.389, 4.65, 16.524], [-3.732, 0.514, 16.557], [-5.06, 5.489, 18.765], [-5.095, 2.489, 18.665], [-2.23, 1.666, 18.64], [-2.12, 4.667, 18.598], [-7.772, 3.582, 18.741], [-7.839, 0.632, 18.58], [-3.53, 3.676, 20.879], [-3.662, 0.731, 20.89], [-0.845, 5.507, 21.005], [-0.898, 2.54, 20.938], [-6.467, 1.52, 21.003], [-6.344, 4.511, 21.043]]}, "structure_relaxed_in_r2scan": {"lattice_angstrom": [[0.0, 5.901, 0.0], [-8.311, 0.0, 0.0], [-3.533, -0.006, 41.676]], "species": ["Ag", "Mg", "Mg", "Mg", "Ag", "Ag", "Ag", "Ag", "In", "Mg", "Ag", "Mg", "Mg", "As", "Mg", "As", "Mg", "As", "Al", "Al", "As", "As", "As", "In", "In", "Al", "Al", "As", "As", "As", "As", "In", "In", "Al", "As", "Al", "As", "As", "As", "In", "In", "Al", "As", "Al", "As", "As", "As", "In", "In", "Al", "As", "Al", "As", "As", "As", "In", "In", "Al", "Al", "As", "As", "As", "Mg", "As", "In", "Mg", "Mg", "As", "Ag", "Ag", "Mg", "Ag", "Mg", "Mg", "Ag", "Mg", "Ag", "Ag", "Mg", "Ag", "Mg", "Ag", "Mg", "Ag", "Mg", "Ag", "Mg", "Ag", "Mg", "Ag"], "cartesian_positions_angstrom": [[-1.396, 2.776, -18.574], [-4.274, 3.461, -18.412], [-7.116, 1.551, -18.433], [-1.449, 5.665, -18.332], [-4.401, 0.47, -18.148], [-7.015, 4.528, -18.057], [-2.93, 4.596, -16.247], [-2.619, 1.729, -16.197], [-5.521, 2.283, -16.049], [-0.202, 3.335, -15.993], [-0.016, 0.435, -15.971], [-5.728, 5.33, -15.508], [-2.105, 0.214, -13.978], [-8.224, 4.678, -13.588], [-2.126, 3.108, -13.522], [-4.211, 4.634, -13.441], [-6.231, 2.961, -13.365], [-2.064, 1.385, -11.501], [-8.286, 5.909, -11.407], [-4.181, 5.948, -11.373], [-6.248, 1.361, -11.415], [-8.308, 4.553, -9.338], [-4.164, 4.553, -9.327], [-2.077, 2.978, -9.369], [-6.239, 2.944, -9.356], [-0.003, 5.908, -7.272], [-4.155, 5.904, -7.267], [-2.08, 1.357, -7.291], [-6.234, 1.35, -7.264], [-4.156, 4.554, -5.194], [0.0, 4.554, -5.194], [-6.233, 2.951, -5.194], [-2.078, 2.951, -5.194], [-4.156, 0.0, -3.117], [-6.233, 1.348, -3.117], [0.0, 0.0, -3.117], [-2.078, 1.348, -3.117], [-4.156, 4.554, -1.039], [0.0, 4.554, -1.039], [-6.233, 2.951, -1.039], [-2.078, 2.951, -1.039], [-4.156, 0.0, 1.039], [-6.233, 1.348, 1.039], [0.0, 0.0, 1.039], [-2.078, 1.348, 1.039], [-4.156, 4.554, 3.117], [0.0, 4.554, 3.117], [-6.233, 2.951, 3.117], [-2.078, 2.951, 3.117], [-4.156, 0.0, 5.194], [-6.233, 1.348, 5.194], [0.0, 0.0, 5.194], [-2.078, 1.348, 5.194], [-8.306, 4.536, 7.222], [-4.158, 4.552, 7.274], [-2.083, 2.97, 7.26], [-6.228, 2.946, 7.283], [-0.039, 5.882, 9.268], [-4.098, 5.909, 9.348], [-2.065, 1.389, 9.329], [-6.224, 1.328, 9.406], [-0.019, 4.409, 11.243], [-6.049, 3.108, 11.346], [-4.014, 4.708, 11.518], [-2.119, 2.594, 11.713], [-6.457, 6.113, 11.867], [-1.811, 5.537, 12.882], [-5.648, 1.961, 13.66], [-7.85, 4.232, 14.205], [-8.222, 1.297, 14.128], [-4.772, 5.313, 14.2], [-2.655, 1.888, 14.354], [-1.021, 5.662, 16.189], [-6.419, 1.714, 16.263], [-0.845, 2.791, 16.424], [-3.625, 3.571, 16.498], [-6.344, 4.672, 16.514], [-3.768, 0.536, 16.581], [-5.046, 5.478, 18.803], [-5.096, 2.489, 18.676], [-2.232, 1.684, 18.648], [-2.139, 4.68, 18.657], [-7.798, 3.595, 18.717], [-7.825, 0.627, 18.59], [-3.529, 3.694, 20.938], [-3.636, 0.75, 20.922], [-0.871, 5.54, 21.063], [-0.886, 2.571, 20.972], [-6.491, 1.517, 21.045], [-6.399, 4.484, 21.058]]}}, {"contact_face": "(210)", "contact_strains_percent": [2.9, -2.3], "area_angstrom2": 73.6, "formula": "Ag25Al18As40In17Mg28", "electron_barrier_eV": 0.67, "hole_barrier_eV": 0.69, "interface_energy_J_per_m2": 0.27, "k_mesh": [4, 4, 1], "largest_force_eV_per_angstrom": 0.042, "relaxation_settled": true, "thickest_mixed_layer_angstrom": 2.4, "contact_atoms": 53, "contact_atoms_over_3.6_angstrom_from_the_semiconductors": 31, "structure_from_the_learned_potential": {"lattice_angstrom": [[4.156, 5.901, 0.0], [-8.311, 5.901, 0.0], [0.773, -4.165, 39.387]], "species": ["Mg", "Mg", "Mg", "Ag", "Ag", "Ag", "Ag", "Mg", "Mg", "Ag", "Ag", "Ag", "Mg", "Mg", "In", "As", "Mg", "As", "As", "Mg", "As", "Al", "As", "Al", "Al", "As", "As", "As", "In", "As", "In", "In", "Al", "Al", "Al", "As", "As", "As", "As", "As", "As", "In", "In", "In", "Al", "As", "Al", "As", "Al", "As", "As", "As", "As", "In", "In", "In", "Al", "As", "Al", "As", "Al", "As", "As", "As", "As", "In", "In", "In", "Al", "As", "Al", "As", "Al", "As", "As", "As", "As", "In", "In", "In", "Al", "Al", "Al", "As", "As", "As", "As", "Mg", "As", "In", "As", "Mg", "Mg", "Mg", "Mg", "As", "Ag", "Ag", "Mg", "Ag", "Mg", "Ag", "Ag", "Ag", "Mg", "Mg", "Mg", "Ag", "Ag", "Ag", "Mg", "Mg", "Mg", "Ag", "Ag", "Ag", "Mg", "Mg", "Mg", "Ag", "Ag", "Ag", "Mg", "Mg", "Mg", "Ag", "Ag", "Ag"], "cartesian_positions_angstrom": [[-2.704, 5.768, -17.737], [-5.455, 7.759, -17.725], [-0.144, 3.847, -17.696], [2.446, 4.779, -17.261], [-0.053, 6.553, -16.955], [-2.353, 8.216, -16.524], [-1.677, 1.788, -16.374], [-3.196, 11.263, -16.084], [-4.033, 3.402, -16.086], [-4.571, 6.195, -15.597], [0.994, 2.264, -15.684], [-4.683, 8.952, -15.371], [1.815, 5.657, -14.747], [-1.885, 6.088, -14.487], [-1.956, 2.703, -13.747], [-4.048, 4.542, -13.578], [-2.189, 9.132, -13.609], [-4.197, 10.799, -13.54], [-0.042, 4.533, -13.354], [-6.172, 8.998, -13.103], [-2.079, 7.312, -11.678], [-4.103, 5.885, -11.443], [2.058, 7.269, -11.448], [-0.038, 5.923, -11.335], [-4.159, 11.856, -11.319], [-6.196, 7.188, -11.39], [-4.14, 4.553, -9.368], [-4.161, 10.428, -9.326], [-2.067, 8.844, -9.46], [0.013, 4.556, -9.296], [-2.072, 2.969, -9.349], [-6.23, 8.818, -9.325], [-4.148, 5.899, -7.28], [-4.155, 11.796, -7.262], [-0.005, 5.92, -7.249], [-2.08, 7.271, -7.328], [2.084, 7.248, -7.282], [-6.233, 7.232, -7.251], [-4.156, 4.554, -5.194], [-4.156, 10.455, -5.194], [0.0, 4.554, -5.194], [-2.078, 8.852, -5.194], [2.078, 2.951, -5.194], [-2.078, 2.951, -5.194], [-4.156, 5.901, -3.117], [-2.078, 7.249, -3.117], [4.156, 5.901, -3.117], [-6.233, 7.249, -3.117], [0.0, 5.901, -3.117], [2.078, 7.249, -3.117], [-4.156, 4.554, -1.039], [-4.156, 10.455, -1.039], [0.0, 4.554, -1.039], [-2.078, 8.852, -1.039], [2.078, 2.951, -1.039], [-2.078, 2.951, -1.039], [-4.156, 5.901, 1.039], [-2.078, 7.249, 1.039], [4.156, 5.901, 1.039], [-6.233, 7.249, 1.039], [0.0, 5.901, 1.039], [2.078, 7.249, 1.039], [-4.156, 4.554, 3.117], [-4.156, 10.455, 3.117], [0.0, 4.554, 3.117], [-2.078, 8.852, 3.117], [-6.233, 8.852, 3.117], [-2.078, 2.951, 3.117], [-4.156, 5.901, 5.194], [-2.078, 7.249, 5.194], [4.156, 5.901, 5.194], [-6.233, 7.249, 5.194], [0.0, 5.901, 5.194], [2.078, 7.249, 5.194], [-4.137, 4.51, 7.212], [-4.149, 10.427, 7.257], [-0.031, 4.555, 7.264], [-6.271, 8.869, 7.254], [-2.06, 8.827, 7.29], [-2.07, 2.869, 7.387], [-4.231, 5.906, 9.209], [-4.15, 11.84, 9.258], [0.041, 5.802, 9.389], [-2.088, 7.174, 9.361], [-6.249, 7.332, 9.382], [2.086, 7.26, 9.602], [-4.229, 4.496, 11.175], [-5.915, 9.215, 11.12], [0.007, 4.343, 11.396], [-2.102, 8.803, 11.416], [-3.984, 10.762, 11.556], [-2.299, 3.044, 11.727], [0.172, 1.585, 11.865], [-3.656, 6.213, 12.902], [-0.382, 6.228, 13.154], [-5.904, 7.779, 13.49], [2.222, 4.86, 13.595], [-3.137, 8.649, 13.95], [-0.46, 9.315, 14.241], [1.832, 7.562, 14.272], [-7.437, 5.597, 14.22], [-2.105, 4.448, 14.908], [0.274, 2.569, 14.946], [-4.8, 6.136, 15.369], [-5.179, 9.077, 15.823], [-2.192, 7.022, 15.938], [0.481, 5.246, 15.882], [3.148, 5.971, 16.347], [0.304, 7.941, 16.68], [-2.408, 9.888, 16.432], [-1.214, 2.821, 17.214], [-3.899, 4.709, 17.406], [-6.771, 6.745, 17.296], [1.397, 3.628, 18.005], [-1.284, 5.54, 18.151], [-4.1, 7.5, 18.005], [1.32, 6.374, 18.718], [-1.463, 8.306, 18.836], [-4.209, 10.28, 18.658], [-0.223, 1.241, 19.432], [-2.912, 3.171, 19.477], [-5.774, 5.184, 19.545], [-0.334, 3.977, 20.283], [-3.038, 5.897, 20.334], [-5.915, 8.04, 20.126], [2.25, 4.863, 20.767], [-0.439, 6.687, 21.179], [-3.228, 8.685, 20.98]]}, "structure_relaxed_in_r2scan": {"lattice_angstrom": [[4.156, 5.901, 0.0], [-8.311, 5.901, 0.0], [0.709, -4.271, 39.333]], "species": ["Mg", "Mg", "Mg", "Ag", "Ag", "Ag", "Ag", "Mg", "Mg", "Ag", "Ag", "Ag", "Mg", "Mg", "In", "As", "Mg", "As", "As", "Mg", "As", "Al", "As", "Al", "Al", "As", "As", "As", "In", "As", "In", "In", "Al", "Al", "Al", "As", "As", "As", "As", "As", "As", "In", "In", "In", "Al", "As", "Al", "As", "Al", "As", "As", "As", "As", "In", "In", "In", "Al", "As", "Al", "As", "Al", "As", "As", "As", "As", "In", "In", "In", "Al", "As", "Al", "As", "Al", "As", "As", "As", "As", "In", "In", "In", "Al", "Al", "Al", "As", "As", "As", "As", "Mg", "As", "In", "As", "Mg", "Mg", "Mg", "Mg", "As", "Ag", "Ag", "Mg", "Ag", "Mg", "Ag", "Ag", "Ag", "Mg", "Mg", "Mg", "Ag", "Ag", "Ag", "Mg", "Mg", "Mg", "Ag", "Ag", "Ag", "Mg", "Mg", "Mg", "Ag", "Ag", "Ag", "Mg", "Mg", "Mg", "Ag", "Ag", "Ag"], "cartesian_positions_angstrom": [[-2.696, 5.789, -17.722], [-5.462, 7.767, -17.735], [-0.143, 3.834, -17.674], [2.424, 4.769, -17.25], [-0.07, 6.542, -16.935], [-2.356, 8.276, -16.58], [-1.674, 1.76, -16.377], [-3.192, 11.264, -16.105], [-4.024, 3.412, -16.097], [-4.628, 6.178, -15.598], [1.015, 2.217, -15.699], [-4.678, 8.929, -15.376], [1.809, 5.659, -14.739], [-1.887, 6.075, -14.521], [-1.957, 2.702, -13.751], [-4.033, 4.546, -13.554], [-2.171, 9.158, -13.606], [-4.203, 10.78, -13.553], [-0.04, 4.533, -13.346], [-6.175, 8.978, -13.11], [-2.078, 7.315, -11.656], [-4.1, 5.89, -11.435], [2.049, 7.27, -11.432], [-0.042, 5.913, -11.33], [-4.173, 11.851, -11.336], [-6.206, 7.172, -11.385], [-4.143, 4.557, -9.357], [-4.168, 10.429, -9.326], [-2.071, 8.852, -9.463], [0.012, 4.549, -9.288], [-2.077, 2.97, -9.353], [-6.232, 8.812, -9.337], [-4.149, 5.904, -7.277], [-4.157, 11.796, -7.264], [-0.004, 5.915, -7.25], [-2.077, 7.279, -7.328], [2.082, 7.254, -7.28], [-6.236, 7.239, -7.251], [-4.156, 4.554, -5.194], [-4.156, 10.455, -5.194], [0.0, 4.554, -5.194], [-2.078, 8.852, -5.194], [2.078, 2.951, -5.194], [-2.078, 2.951, -5.194], [-4.156, 5.901, -3.117], [-2.078, 7.249, -3.117], [4.156, 5.901, -3.117], [-6.233, 7.249, -3.117], [0.0, 5.901, -3.117], [2.078, 7.249, -3.117], [-4.156, 4.554, -1.039], [-4.156, 10.455, -1.039], [0.0, 4.554, -1.039], [-2.078, 8.852, -1.039], [2.078, 2.951, -1.039], [-2.078, 2.951, -1.039], [-4.156, 5.901, 1.039], [-2.078, 7.249, 1.039], [4.156, 5.901, 1.039], [-6.233, 7.249, 1.039], [0.0, 5.901, 1.039], [2.078, 7.249, 1.039], [-4.156, 4.554, 3.117], [-4.156, 10.455, 3.117], [0.0, 4.554, 3.117], [-2.078, 8.852, 3.117], [-6.233, 8.852, 3.117], [-2.078, 2.951, 3.117], [-4.156, 5.901, 5.194], [-2.078, 7.249, 5.194], [4.156, 5.901, 5.194], [-6.233, 7.249, 5.194], [0.0, 5.901, 5.194], [2.078, 7.249, 5.194], [-4.137, 4.519, 7.214], [-4.146, 10.433, 7.254], [-0.028, 4.56, 7.264], [-6.267, 8.872, 7.254], [-2.059, 8.833, 7.29], [-2.07, 2.877, 7.388], [-4.215, 5.908, 9.23], [-4.149, 11.844, 9.263], [0.053, 5.82, 9.394], [-2.079, 7.198, 9.352], [-6.243, 7.336, 9.378], [2.1, 7.274, 9.585], [-4.219, 4.51, 11.194], [-5.898, 9.276, 11.061], [0.028, 4.401, 11.421], [-2.092, 8.806, 11.453], [-3.97, 10.797, 11.556], [-2.273, 3.063, 11.75], [0.251, 1.629, 11.834], [-3.62, 6.228, 12.925], [-0.387, 6.257, 13.253], [-5.854, 7.823, 13.469], [2.182, 4.825, 13.599], [-3.116, 8.673, 13.983], [-0.425, 9.334, 14.238], [1.88, 7.563, 14.277], [-7.47, 5.634, 14.244], [-2.085, 4.457, 14.897], [0.309, 2.544, 14.956], [-4.797, 6.145, 15.363], [-5.166, 9.104, 15.854], [-2.18, 7.014, 15.939], [0.492, 5.23, 15.91], [3.124, 5.978, 16.364], [0.304, 7.942, 16.649], [-2.357, 9.885, 16.453], [-1.212, 2.809, 17.198], [-3.886, 4.688, 17.392], [-6.79, 6.76, 17.268], [1.401, 3.609, 17.991], [-1.299, 5.518, 18.15], [-4.096, 7.455, 18.026], [1.328, 6.337, 18.681], [-1.478, 8.272, 18.811], [-4.243, 10.263, 18.634], [-0.223, 1.221, 19.416], [-2.918, 3.123, 19.497], [-5.813, 5.128, 19.479], [-0.352, 3.924, 20.231], [-3.072, 5.837, 20.324], [-5.944, 7.997, 20.106], [2.207, 4.801, 20.752], [-0.47, 6.612, 21.095], [-3.296, 8.614, 20.92]]}}, {"contact_face": "(100)", "contact_strains_percent": [3.0, -3.0], "area_angstrom2": 98.1, "formula": "Ag36Al24As53In23Mg45", "electron_barrier_eV": 0.65, "hole_barrier_eV": 0.71, "interface_energy_J_per_m2": 0.25, "k_mesh": [4, 2, 1], "largest_force_eV_per_angstrom": 0.043, "relaxation_settled": true, "thickest_mixed_layer_angstrom": 2.7, "contact_atoms": 81, "contact_atoms_over_3.6_angstrom_from_the_semiconductors": 52, "structure_from_the_learned_potential": {"lattice_angstrom": [[4.156, 5.901, 0.0], [-12.467, 5.901, 0.0], [-6.048, -0.499, 41.291]], "species": ["Ag", "Ag", "Ag", "Ag", "Ag", "Ag", "Ag", "Ag", "Ag", "As", "Mg", "Mg", "Mg", "Mg", "Mg", "Mg", "Mg", "Mg", "As", "As", "As", "In", "As", "Mg", "In", "As", "In", "Al", "Al", "As", "As", "Al", "As", "Al", "As", "As", "As", "As", "As", "In", "In", "In", "In", "Al", "Al", "Al", "Al", "As", "As", "As", "As", "As", "As", "As", "As", "In", "In", "In", "In", "Al", "As", "Al", "As", "Al", "As", "Al", "As", "As", "As", "As", "As", "In", "In", "In", "In", "Al", "As", "Al", "As", "Al", "As", "Al", "As", "As", "As", "As", "As", "In", "In", "In", "In", "Al", "As", "Al", "As", "Al", "As", "Al", "As", "As", "As", "As", "As", "In", "In", "In", "In", "Al", "Al", "Al", "As", "Al", "As", "As", "As", "As", "As", "Mg", "As", "Mg", "Mg", "Mg", "Mg", "Mg", "Mg", "Mg", "Mg", "Ag", "Ag", "Ag", "Ag", "Ag", "Ag", "Ag", "Ag", "Ag", "Mg", "Mg", "Mg", "Mg", "Mg", "Mg", "Mg", "Mg", "Mg", "Ag", "Ag", "Ag", "Ag", "Ag", "Ag", "Ag", "Ag", "Ag", "Mg", "Mg", "Mg", "Mg", "Mg", "Mg", "Mg", "Mg", "Mg", "Ag", "Ag", "Ag", "Ag", "Ag", "Ag", "Ag", "Ag", "Ag", "Mg", "Mg", "Mg", "Mg", "Mg", "Mg", "Mg", "Mg", "Mg"], "cartesian_positions_angstrom": [[-2.054, 8.839, -17.912], [-8.85, 6.256, -17.693], [0.896, 4.993, -17.669], [-8.17, 9.956, -17.711], [0.528, 1.016, -17.507], [-2.127, 5.143, -17.429], [-5.714, 5.874, -17.63], [-5.237, 9.265, -17.676], [1.884, 7.721, -16.812], [-9.946, 8.268, -16.153], [-7.189, 7.845, -16.127], [-0.099, 3.203, -15.882], [-7.422, 4.489, -15.923], [-4.245, 3.648, -16.059], [2.949, 5.422, -15.672], [-0.104, 6.287, -15.376], [-10.446, 5.406, -15.443], [-4.56, 6.647, -15.24], [-2.231, 7.716, -15.6], [-8.129, 10.595, -13.558], [0.021, 4.44, -13.518], [-6.175, 8.656, -13.566], [-8.442, 4.673, -13.486], [-10.189, 8.966, -13.472], [-2.183, 2.772, -13.781], [-4.156, 4.631, -13.482], [-6.302, 3.113, -13.228], [-8.225, 11.873, -11.456], [0.002, 5.815, -11.446], [-10.346, 7.347, -11.496], [-2.095, 1.301, -11.568], [-8.352, 5.951, -11.362], [-6.237, 7.241, -11.366], [-4.166, 5.9, -11.346], [-2.069, 7.21, -11.367], [-8.308, 10.514, -9.371], [-0.006, 4.528, -9.352], [-8.305, 4.55, -9.33], [-4.139, 4.518, -9.323], [-10.359, 8.871, -9.372], [-2.072, 2.9, -9.432], [-6.253, 8.895, -9.315], [-2.08, 8.849, -9.294], [0.004, 5.89, -7.276], [-8.304, 11.819, -7.27], [-8.315, 5.911, -7.259], [-4.156, 5.896, -7.261], [-10.38, 7.268, -7.285], [-2.081, 1.35, -7.302], [-6.231, 7.245, -7.272], [-2.075, 7.227, -7.25], [-8.311, 4.554, -5.194], [-4.156, 4.554, -5.194], [-8.311, 10.455, -5.194], [0.0, 4.554, -5.194], [-6.233, 8.852, -5.194], [-6.233, 2.951, -5.194], [2.078, 2.951, -5.194], [-2.078, 2.951, -5.194], [-8.311, 5.901, -3.117], [-6.233, 7.249, -3.117], [-4.156, 5.901, -3.117], [-2.078, 7.249, -3.117], [4.156, 5.901, -3.117], [-10.389, 7.249, -3.117], [0.0, 5.901, -3.117], [-2.078, 1.348, -3.117], [-8.311, 4.554, -1.039], [-4.156, 4.554, -1.039], [-8.311, 10.455, -1.039], [0.0, 4.554, -1.039], [-6.233, 8.852, -1.039], [-6.233, 2.951, -1.039], [2.078, 2.951, -1.039], [-2.078, 2.951, -1.039], [-8.311, 5.901, 1.039], [-6.233, 7.249, 1.039], [-4.156, 5.901, 1.039], [-2.078, 7.249, 1.039], [4.156, 5.901, 1.039], [-10.389, 7.249, 1.039], [0.0, 5.901, 1.039], [-2.078, 1.348, 1.039], [-8.311, 4.554, 3.117], [-4.156, 4.554, 3.117], [-8.311, 10.455, 3.117], [0.0, 4.554, 3.117], [-6.233, 8.852, 3.117], [-6.233, 2.951, 3.117], [2.078, 2.951, 3.117], [-2.078, 2.951, 3.117], [-8.311, 5.901, 5.194], [-6.233, 7.249, 5.194], [-4.156, 5.901, 5.194], [-2.078, 7.249, 5.194], [4.156, 5.901, 5.194], [-10.389, 7.249, 5.194], [0.0, 5.901, 5.194], [-2.078, 1.348, 5.194], [-4.206, 4.44, 7.167], [-8.272, 4.502, 7.209], [-8.293, 10.478, 7.259], [-0.02, 4.57, 7.284], [-10.398, 8.925, 7.203], [-6.224, 8.864, 7.28], [-2.079, 2.915, 7.354], [-2.097, 8.685, 7.423], [-8.288, 6.0, 9.123], [-4.245, 5.812, 9.156], [-8.273, 11.902, 9.26], [-10.354, 7.389, 9.37], [0.076, 5.718, 9.478], [-6.227, 7.312, 9.431], [-2.069, 1.427, 9.572], [-2.128, 7.042, 9.592], [-4.66, 4.157, 10.918], [-8.437, 4.55, 11.074], [2.022, 3.595, 10.961], [-8.24, 10.721, 11.426], [-6.298, 8.973, 11.529], [-2.59, 8.601, 11.734], [-3.545, 2.047, 11.863], [-6.372, 5.963, 11.955], [-9.97, 6.49, 11.992], [-0.601, 1.521, 12.0], [-3.108, 5.621, 12.253], [-0.189, 4.82, 12.262], [1.328, 2.758, 13.626], [-4.75, 7.578, 13.679], [-8.349, 4.763, 13.776], [-7.892, 7.987, 13.701], [-5.029, 4.016, 13.774], [-1.327, 6.9, 13.795], [1.742, 6.192, 13.876], [-1.922, 3.365, 13.835], [-7.628, 11.448, 13.919], [-9.372, 9.972, 15.427], [-9.76, 6.779, 15.379], [-6.103, 9.415, 15.376], [-0.067, 4.756, 15.441], [-0.53, 1.567, 15.51], [-3.269, 5.507, 15.381], [-3.75, 2.182, 15.535], [-6.461, 6.119, 15.33], [-2.822, 8.728, 15.382], [-7.458, 11.337, 17.034], [-7.873, 8.062, 17.067], [-8.329, 4.821, 16.973], [1.757, 6.06, 17.106], [1.333, 2.797, 17.139], [-1.482, 6.749, 17.074], [-1.95, 3.541, 17.104], [-4.684, 7.449, 17.071], [-5.142, 4.22, 17.047], [-9.276, 10.035, 18.725], [-9.683, 6.709, 18.713], [-6.014, 9.425, 18.738], [-0.111, 4.775, 18.744], [-0.569, 1.483, 18.709], [-3.315, 5.461, 18.785], [-3.828, 2.223, 18.704], [-6.508, 6.118, 18.75], [-2.804, 8.8, 18.72], [-7.403, 11.357, 20.354], [-7.882, 8.067, 20.451], [-8.244, 4.806, 20.521], [1.664, 6.218, 20.347], [1.32, 2.707, 20.271], [-1.449, 6.873, 20.404], [-2.013, 3.381, 20.404], [-4.634, 7.486, 20.328], [-5.193, 4.164, 20.572], [-9.407, 10.085, 21.817], [-9.809, 6.685, 22.099], [-5.962, 9.447, 22.083], [-0.096, 4.728, 21.822], [-0.549, 1.439, 21.975], [-3.23, 5.518, 22.025], [-3.802, 2.176, 22.226], [-6.44, 6.334, 22.187], [-2.84, 8.637, 22.242]]}, "structure_relaxed_in_r2scan": {"lattice_angstrom": [[4.156, 5.901, 0.0], [-12.467, 5.901, 0.0], [-6.061, -0.513, 41.346]], "species": ["Ag", "Ag", "Ag", "Ag", "Ag", "Ag", "Ag", "Ag", "Ag", "As", "Mg", "Mg", "Mg", "Mg", "Mg", "Mg", "Mg", "Mg", "As", "As", "As", "In", "As", "Mg", "In", "As", "In", "Al", "Al", "As", "As", "Al", "As", "Al", "As", "As", "As", "As", "As", "In", "In", "In", "In", "Al", "Al", "Al", "Al", "As", "As", "As", "As", "As", "As", "As", "As", "In", "In", "In", "In", "Al", "As", "Al", "As", "Al", "As", "Al", "As", "As", "As", "As", "As", "In", "In", "In", "In", "Al", "As", "Al", "As", "Al", "As", "Al", "As", "As", "As", "As", "As", "In", "In", "In", "In", "Al", "As", "Al", "As", "Al", "As", "Al", "As", "As", "As", "As", "As", "In", "In", "In", "In", "Al", "Al", "Al", "As", "Al", "As", "As", "As", "As", "As", "Mg", "As", "Mg", "Mg", "Mg", "Mg", "Mg", "Mg", "Mg", "Mg", "Ag", "Ag", "Ag", "Ag", "Ag", "Ag", "Ag", "Ag", "Ag", "Mg", "Mg", "Mg", "Mg", "Mg", "Mg", "Mg", "Mg", "Mg", "Ag", "Ag", "Ag", "Ag", "Ag", "Ag", "Ag", "Ag", "Ag", "Mg", "Mg", "Mg", "Mg", "Mg", "Mg", "Mg", "Mg", "Mg", "Ag", "Ag", "Ag", "Ag", "Ag", "Ag", "Ag", "Ag", "Ag", "Mg", "Mg", "Mg", "Mg", "Mg", "Mg", "Mg", "Mg", "Mg"], "cartesian_positions_angstrom": [[-2.053, 8.819, -17.934], [-8.867, 6.292, -17.713], [0.879, 4.973, -17.713], [-8.133, 9.966, -17.727], [0.534, 1.035, -17.523], [-2.164, 5.221, -17.48], [-5.682, 5.866, -17.63], [-5.228, 9.316, -17.711], [1.882, 7.688, -16.824], [-9.917, 8.296, -16.131], [-7.16, 7.856, -16.158], [-0.112, 3.213, -15.904], [-7.413, 4.497, -15.935], [-4.231, 3.646, -16.084], [2.949, 5.392, -15.696], [-0.124, 6.287, -15.396], [-10.438, 5.423, -15.428], [-4.574, 6.613, -15.213], [-2.255, 7.709, -15.591], [-8.141, 10.604, -13.551], [0.012, 4.436, -13.526], [-6.193, 8.668, -13.576], [-8.428, 4.679, -13.478], [-10.191, 8.969, -13.47], [-2.196, 2.741, -13.786], [-4.144, 4.61, -13.454], [-6.294, 3.108, -13.239], [-8.226, 11.859, -11.45], [0.003, 5.811, -11.449], [-10.35, 7.338, -11.496], [-2.09, 1.3, -11.541], [-8.345, 5.948, -11.367], [-6.233, 7.243, -11.365], [-4.166, 5.893, -11.346], [-2.068, 7.206, -11.371], [-8.306, 10.504, -9.362], [-0.008, 4.521, -9.346], [-8.298, 4.55, -9.327], [-4.142, 4.521, -9.31], [-10.36, 8.863, -9.384], [-2.079, 2.898, -9.428], [-6.244, 8.89, -9.327], [-2.076, 8.839, -9.306], [0.002, 5.888, -7.278], [-8.302, 11.816, -7.272], [-8.315, 5.909, -7.263], [-4.157, 5.9, -7.26], [-10.381, 7.272, -7.284], [-2.08, 1.349, -7.294], [-6.233, 7.254, -7.27], [-2.075, 7.233, -7.248], [-8.311, 4.554, -5.194], [-4.156, 4.554, -5.194], [-8.311, 10.455, -5.194], [0.0, 4.554, -5.194], [-6.233, 8.852, -5.194], [-6.233, 2.951, -5.194], [2.078, 2.951, -5.194], [-2.078, 2.951, -5.194], [-8.311, 5.901, -3.117], [-6.233, 7.249, -3.117], [-4.156, 5.901, -3.117], [-2.078, 7.249, -3.117], [4.156, 5.901, -3.117], [-10.389, 7.249, -3.117], [0.0, 5.901, -3.117], [-2.078, 1.348, -3.117], [-8.311, 4.554, -1.039], [-4.156, 4.554, -1.039], [-8.311, 10.455, -1.039], [0.0, 4.554, -1.039], [-6.233, 8.852, -1.039], [-6.233, 2.951, -1.039], [2.078, 2.951, -1.039], [-2.078, 2.951, -1.039], [-8.311, 5.901, 1.039], [-6.233, 7.249, 1.039], [-4.156, 5.901, 1.039], [-2.078, 7.249, 1.039], [4.156, 5.901, 1.039], [-10.389, 7.249, 1.039], [0.0, 5.901, 1.039], [-2.078, 1.348, 1.039], [-8.311, 4.554, 3.117], [-4.156, 4.554, 3.117], [-8.311, 10.455, 3.117], [0.0, 4.554, 3.117], [-6.233, 8.852, 3.117], [-6.233, 2.951, 3.117], [2.078, 2.951, 3.117], [-2.078, 2.951, 3.117], [-8.311, 5.901, 5.194], [-6.233, 7.249, 5.194], [-4.156, 5.901, 5.194], [-2.078, 7.249, 5.194], [4.156, 5.901, 5.194], [-10.389, 7.249, 5.194], [0.0, 5.901, 5.194], [-2.078, 1.348, 5.194], [-4.208, 4.434, 7.159], [-8.264, 4.496, 7.205], [-8.289, 10.478, 7.248], [-0.024, 4.568, 7.269], [-10.399, 8.928, 7.202], [-6.224, 8.866, 7.283], [-2.078, 2.914, 7.354], [-2.093, 8.678, 7.425], [-8.283, 5.982, 9.136], [-4.24, 5.796, 9.162], [-8.256, 11.902, 9.252], [-10.337, 7.379, 9.339], [0.095, 5.688, 9.487], [-6.22, 7.302, 9.416], [-2.056, 1.413, 9.544], [-2.123, 7.024, 9.544], [-4.648, 4.14, 10.924], [-8.437, 4.584, 11.127], [1.996, 3.584, 10.94], [-8.256, 10.713, 11.397], [-6.304, 8.988, 11.507], [-2.59, 8.597, 11.674], [-3.532, 2.033, 11.837], [-6.332, 5.957, 11.962], [-10.012, 6.501, 11.997], [-0.601, 1.527, 12.004], [-3.091, 5.614, 12.261], [-0.18, 4.817, 12.28], [1.34, 2.77, 13.617], [-4.736, 7.568, 13.689], [-8.353, 4.801, 13.828], [-7.884, 7.995, 13.732], [-5.046, 4.029, 13.79], [-1.305, 6.918, 13.758], [1.74, 6.196, 13.875], [-1.958, 3.362, 13.841], [-7.643, 11.392, 13.925], [-9.406, 9.977, 15.43], [-9.792, 6.782, 15.382], [-6.093, 9.412, 15.401], [-0.078, 4.762, 15.421], [-0.533, 1.566, 15.493], [-3.258, 5.509, 15.388], [-3.769, 2.184, 15.546], [-6.443, 6.122, 15.352], [-2.813, 8.72, 15.391], [-7.475, 11.336, 17.028], [-7.882, 8.047, 17.041], [-8.328, 4.823, 16.981], [1.747, 6.087, 17.121], [1.306, 2.807, 17.126], [-1.476, 6.73, 17.077], [-1.94, 3.524, 17.093], [-4.682, 7.453, 17.081], [-5.141, 4.229, 17.065], [-9.296, 10.035, 18.719], [-9.71, 6.717, 18.717], [-6.033, 9.428, 18.745], [-0.119, 4.777, 18.742], [-0.564, 1.486, 18.72], [-3.314, 5.449, 18.796], [-3.831, 2.233, 18.727], [-6.509, 6.121, 18.774], [-2.793, 8.804, 18.726], [-7.417, 11.339, 20.374], [-7.913, 8.077, 20.462], [-8.258, 4.824, 20.547], [1.676, 6.219, 20.389], [1.307, 2.735, 20.297], [-1.454, 6.87, 20.434], [-2.004, 3.382, 20.44], [-4.624, 7.497, 20.344], [-5.202, 4.14, 20.615], [-9.401, 10.096, 21.858], [-9.85, 6.704, 22.102], [-5.995, 9.461, 22.088], [-0.104, 4.742, 21.831], [-0.538, 1.422, 22.007], [-3.248, 5.518, 22.053], [-3.808, 2.185, 22.245], [-6.427, 6.333, 22.186], [-2.871, 8.635, 22.284]]}}], "notes_on_the_results": {"notes": ["in cells 1, 2, 3 and 4 the two interfaces together are rich in the semiconductor's anions, as the search could choose among a face's endings and add atoms; a real contact with fewer to draw on could have another barrier", "the chemical potentials given are in the middle of the range that the two crystals allow; the search could add or remove atoms at those, as if from a reservoir, and the interface energy includes what that gained; had the two crystals been their only source, with pure elements left over, the same cells would give about 0.7 J/m², or less if those elements reacted in turn", "in 3 of its 4 cells the two crystals have mixed, so the interface isn't abrupt: the barrier there is that of the mixed layer found, and not of the contact's own crystal and face, and the interface energy includes the heat of that reaction, as far as this thin cell and short search let it go"]}, "run_times": ["structure search with the learned potential PET-MAD, 5 runs (90 to 181 atoms): 538 to 1,029 s each on 16 vCPUs (AMD EPYC, Intel Xeon).", "r²SCAN relaxation in our DFT code, 4 runs (90 to 181 atoms): 164 to 700 s each on 16 vCPUs (AMD EPYC, Intel Xeon).", "r²SCAN single point in our DFT code (163 atoms): 1,110 s on 16 vCPUs (Intel Xeon).", "r²SCAN single point in our DFT code, 2 runs (90 to 128 atoms): 128 to 215 s each on 16 vCPUs (AMD EPYC).", "r²SCAN single point in our DFT code (181 atoms): 118 s on 60 vCPUs (AMD EPYC)."]}